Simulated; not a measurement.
{"formula": "YNiGa2", "space_group": "Cmcm", "property": "surface energy and work function", "of": {"face": "(0 2 1)", "termination": "Y, with Ga at 0.58 Å beneath it as cut"}, "method": {"name": "r²SCAN on a slab", "program": "dft", "known_error": "In our r²SCAN tests, work functions were 0.2 eV too low on average and up to 0.7 (37 faces of 16 crystals), and five elements' mean surface energies within 21% of measurement; compounds' are untested."}, "notes": ["The slab has no spin, so any moment that Ni would take up at the face is left out.", "The surface stress is rough: in our test on one face of a metal, it went from 0.8 to 1.9 N/m with the mesh and the thickness.", "The cut breaks 23.6 Y–Ga (2.98 to 3.15 Å), 11.8 Y–Ni (3.02 Å), 8.8 Ga–Ga (2.97 to 3.13 Å), 5.9 Ni–Ga (2.46 Å) and 2.9 Y–Y (3.60 Å) bonds per nm², for the two new faces together.", "The slab is bare and stoichiometric. A learned potential (PET-OMat) chose its cut and starting positions, from which r²SCAN relaxed it. A reconstruction may have been missed, and no other thickness was tried.", "The remaining notes are on the crystal's structure and ground state.", "A real form can lie above another if it is made at high pressure or temperature. DFT can also misrank two forms, as r²SCAN puts rutile above anatase, and hcp Co above bcc."], "values": {"surface_energy_J_per_m2": 1.45, "work_function_eV": 3.58, "tensile_surface_stress_averaged_over_directions_N_per_m": 2.3, "outer_atoms_move_out_from_slab_middle_A": {"Y": -0.1}}, "structure": {"cell": {"a": 4.063, "b": 10.183, "c": 6.628}, "sites": [["Y", "4c", 0, 0.0684, 0.25], ["Ni", "4c", 0, 0.7879, 0.25], ["Ga", "8f", 0, 0.3504, 0.0551]], "relaxed_in": "r²SCAN", "starting_structure": "a measured one from the Crystallography Open Database", "slab": {"atoms": 24, "thickness_A": 12.1, "surface_cell": {"a": 4.06, "b": 8.6, "gamma": 76.3}}}, "ground_state": {"method": "r²SCAN", "program": "dft", "energy_above_hull_meV_per_atom": 14, "magnetic_order": "none"}, "notes_on_the_results": {"notes": ["The remaining notes are on the crystal's structure and ground state.", "The crystal lies 14 meV per atom above another structure of this formula, one built by analogy with a form of SmNiGa₂, in space group Cmmm."]}, "run_times": {"this_property": ["The learned potential PET-OMat, first guess at the structure, which DFT may not use (8 atoms): 9 s on 4 vCPUs (AMD EPYC).", "The learned potential PET-OMat, screening and relaxations of candidate slabs, 3 runs (at most 112 atoms): from 34 s (1 face) to 1.7 min (13 faces) on 16 vCPUs, summing to 2.9 min.", "r²SCAN relaxation in a fixed cell, 3 runs (cell with vacuum): from 19 s (16 atoms, 81 k-points, 4 steps) to 47 s (24 atoms, 45 k-points, 5 steps) on 16 vCPUs (AMD EPYC), summing to 1.7 min.", "r²SCAN single point, 6 runs: from 15 s (8 atoms, 1,960 k-points) to 48 s (24 atoms, 98 k-points, cell with vacuum) on 16 vCPUs (AMD EPYC), summing to 3.1 min.", "Together these used 2.1 vCPU-hours.", "These runs were for 3 cuts of its faces together."]}}